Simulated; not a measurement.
{"formula": "LiSrAmTeO6", "space_group": "Pc", "property": "magnetic ground state among collinear orders", "method": {"name": "r²SCAN", "program": "dft", "known_error": "On compounds of Ce, Yb and the actinides in our tests, it told rightly whether a magnet has a net moment or is an antiferromagnet in 29 of 41, and gave moments to 30 of 43 that have no magnetic order."}, "notes": ["The moments are spins alone, and a site's is that within a sphere whose radius is about 0.4 of its atom's shortest bond.", "The values with spin–orbit coupling rest on a further run, with no atom moved and the spins started along c. All the others leave it out.", "Nearly all the compounds of Am from which the hull is built are copies of like elements' compounds, so a missing competing phase is likelier than usual.", "A partly filled 5f shell has several states in r²SCAN, and a calculation can end in one that is up to 0.1 eV per atom above the lowest, with another gap and another ranking of the magnetic orders. In our tests against measurement, r²SCAN bound trivalent americium too weakly, by about 0.8 eV for each Am atom, and tetravalent by 0.4. So it can make americium divalent where it really isn't.", "The moments on americium are the spins alone, without the orbital moment. In trivalent americium, the usual kind, the orbital moment cancels the spin, so americium may really have no moment.", "r²SCAN puts the filled 5f levels of americium too high and the empty ones too low, so the real gap may be much wider than r²SCAN's, as it was by 1.5 to 2 eV in our tests of three dioxides.", "The ground state's two gaps alone don't show whether spin–orbit coupling has inverted the bands.", "With spin–orbit coupling a gap in r²SCAN is usually too narrow, unless the bands are inverted, so it needn't be nearer the real one than the gap without."], "caution": "Some of these results are doubtful; see the notes after them.", "structure": {"cell": {"a": 5.57, "b": 5.661, "c": 9.633, "beta": 125.04}, "sites": [["Li", "2a", 0, 0.2424, 0], ["Sr", "2a", 0.2446, 0.2176, 0.7507], ["Am", "2a", 0.7561, 0.2983, 0.2538], ["Te", "2a", 0.4996, 0.2455, 0.5], ["O", "2a", 0.1714, 0.0642, 0.4582], ["O", "2a", 0.2713, 0.4777, 0.9677], ["O", "2a", 0.3455, 0.23, 0.2619], ["O", "2a", 0.6827, 0.2737, 0.7394], ["O", "2a", 0.7196, 0.0413, 0.0424], ["O", "2a", 0.8047, 0.4422, 0.5251]], "relaxed_in": "r²SCAN", "starting_structure": "a guess, made by putting other elements into another crystal's structure, with its cell estimated from like compounds, by learned potentials and a fit to DFT's volumes"}, "values": {"magnetic_order": "ferromagnetic", "kind_of_order_is_decided_in_this_method": true, "net_moment_μB_per_formula_unit": 6.0, "magnetisation_T": 0.56, "site_moments_μB": {"Am": 5.48}, "with_spin_orbit": {"sizes_of_spin_moments_μB": {"Am": 5.3}, "net_spin_moment_μB_per_formula_unit": 5.84}, "without_it_on_the_same_k_points": {"sizes_of_spin_moments_μB": {"Am": 5.48}, "net_spin_moment_μB_per_formula_unit": 6.0}, "list_of_orders": [{"order": "parallel spins", "energy_meV_per_magnetic_atom": 0}, {"order": "spins opposed in none of the Am–Am pairs at 5.33 Å, none at 5.35 Å and all at 5.66 Å", "energy_meV_per_magnetic_atom": 2.3}, {"order": "spins opposed in 1/4 of the Am–Am pairs at 5.33 Å, 1/4 at 5.35 Å and half at 5.66 Å", "energy_meV_per_magnetic_atom": 3.4}, {"order": "spins opposed in half of the Am–Am pairs at 5.33 Å, half at 5.35 Å and none at 5.66 Å", "energy_meV_per_magnetic_atom": 3.6}, {"order": "spins opposed in all of the Am–Am pairs at 5.33 Å, all at 5.35 Å and none at 5.66 Å", "energy_meV_per_magnetic_atom": 7.3}]}, "ground_state": {"method": "r²SCAN", "program": "dft", "energy_above_hull_meV_per_atom": 19}, "notes_on_the_results": {"notes": ["By their coarse meshes of k-points, the list's energies can be several meV off.", "The pairs that O bridges at over 140° are Am–O–Am at 5.33 Å (163°) and 5.35 Å (162°).", "This is the lowest state found from 13 collinear starts. The list's distances and energies, per Am, are from rougher runs with fewer k-points, on the structure relaxed from parallel spins. With the full k-points, and relaxed only where that promised a gain, the best other state lies 2.3 meV per Am higher. The list leaves out further states, from +4.9 up."]}}